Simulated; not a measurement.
{"formula": "Am2ReO5", "space_group": "I4/m", "property": "effective masses", "method": {"name": "r²SCAN without spin–orbit coupling or phonons, as the bare bands' conductivity masses, averaged over each edge's carriers at 300 K", "program": "The DFT code and BoltzTraP2 26.3.1"}, "notes": ["A carrier's mass is the harmonic mean over directions.", "The distance to the next band is the least at one k-point, among the states within 0.1 eV of the edge.", "The masses are averaged over magnetic domains.", "The moments are held in their order, which a real crystal may have lost at 300 K. Another order, even of nearly the same energy, can halve or double a heavy mass.", "In reality an actinide's 5f bands are much changed by spin–orbit coupling and by correlation, which are left out, so the figures for any edge that is made of them are only a rough guide.", "Coordinates of k are in the reciprocal axes of the conventional cell.", "The remaining notes are on the crystal's structure and ground state.", "Nearly all the compounds of Am from which the hull is built are copies of like elements' compounds, so a missing competing phase is likelier than usual.", "A partly filled 5f shell has several states in r²SCAN, and a calculation can end in one that is up to 0.1 eV per atom above the lowest, with another gap and another ranking of the magnetic orders. In our tests against measurement, r²SCAN bound trivalent americium too weakly, by about 0.8 eV for each Am atom, and tetravalent by 0.4. So it can make americium divalent where it really isn't.", "The ground state's moments on americium are the spins alone, without the orbital moments that spin–orbit coupling brings. In trivalent americium, the usual kind, the orbital moment cancels the spin, so americium may really have no moment.", "r²SCAN puts the filled 5f levels of americium too high and the empty ones too low, so the real gap may be much wider than r²SCAN's, as it was by 1.5 to 2 eV in our tests of three dioxides.", "The ground state's two gaps alone don't show whether spin–orbit coupling has inverted the bands.", "With spin–orbit coupling a gap in r²SCAN is usually too narrow, unless the bands are inverted, so it needn't be nearer the real one than the gap without.", "r²SCAN can choose the wrong magnetic order, or give one to a crystal that really has none."], "caution": "Some of these results are doubtful; see the notes after them.", "values": {"electron_mass_mₑ": 1.4, "electron_masses_by_direction_mₑ": {"in the ab plane": 6.0, "along c": 0.57}, "electron_density_of_states_mass_mₑ": 3.7, "effective_density_of_conduction_states_at_300_K_per_cm3": 1.8e+20, "conduction_bottom_at": "near k = (0.5, 0.5, 0.5)", "distance_to_the_next_conduction_band_of_its_spin_eV": 0.04, "hole_mass_mₑ": 13, "hole_masses_by_direction_mₑ": {"in the ab plane": 11, "along c": 21}, "hole_density_of_states_mass_mₑ": 14, "effective_density_of_valence_states_at_300_K_per_cm3": 1.3e+21, "valence_top_at": "near k = (0, 0, 0.35)", "distance_to_the_next_valence_band_of_its_spin_eV": 0.0}, "structure": {"cell": {"a": 8.751, "c": 5.822}, "sites": [["Am", "8h", 0.1029, 0.3158, 0], ["Re", "4e", 0, 0, 0.3086], ["O", "4d", 0, 0.5, 0.25], ["O", "16i", 0.0989, 0.8086, 0.2417]], "relaxed_in": "r²SCAN", "starting_structure": "a guess, made by putting other elements into another crystal's structure, with its cell estimated from like compounds, by learned potentials and a fit to DFT's volumes"}, "ground_state": {"method": "r²SCAN", "program": "dft", "energy_above_hull_meV_per_atom": 0, "magnetic_order": "antiferromagnetic"}, "notes_on_the_results": {"notes": ["Spin–orbit coupling, which is left out, takes much of r²SCAN's gap, so the real masses may be far from these, and even several times lighter.", "The gap of these bands, 0.65 eV, is well under HSE06's, 1.78, so their edges may be other states than the real ones, or have other shapes."], "on_the_method": {"known_error": "We have no test on magnets or on bands as narrow as its holes', whose masses depend strongly on the functional, and whose real carriers often hop as small polarons."}}, "run_times": {"this_property": ["r²SCAN single point with band energies, 6 runs (16 atoms, 180 k-points, spin-polarised): from 90 s to 3.9 min (both of those: bands at 320 k-points) on 16 vCPUs, summing to 16 min.", "BoltzTraP2, band interpolation and Boltzmann transport (16 atoms, 20 bands, 591 irreducible k-points): 12 s on 4 vCPUs (Intel Xeon).", "Together these used 4.2 vCPU-hours."]}}